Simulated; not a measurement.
{"formula": "Ni2RhCu", "space_group": "I4/mmm", "property": "band gap", "method": {"name": "HSE06, without phonons or spin–orbit coupling", "program": "dft", "known_error": "In our tests HSE06 closed several narrow gaps, of up to 0.3 eV, and an optical one of 0.75 eV. A zero can also be false where the real crystal has a lower symmetry."}, "notes": ["The remaining notes are on the crystal's structure and ground state.", "r²SCAN can give a metal moments that are too large, or that the real one lacks, and can choose the wrong order."], "caution": "The crystal's structure or ground state is in some doubt; see the notes after the results.", "values": {"band_gap_eV": 0.0}, "structure": {"cell": {"a": 3.598, "c": 7.221}, "sites": [["Ni", "4d", 0, 0.5, 0.25], ["Rh", "2a", 0, 0, 0], ["Cu", "2b", 0, 0, 0.5]], "relaxed_in": "r²SCAN", "starting_structure": "a calculated one from the Alexandria database"}, "ground_state": {"method": "r²SCAN", "program": "dft", "energy_above_hull_meV_per_atom": 39, "band_gap_eV": 0.0, "magnetic_order": "ferromagnetic"}, "notes_on_the_results": {"notes": ["Neither spin has a gap at the Fermi level in HSE06.", "The remaining notes are on the crystal's structure and ground state.", "The ground state leaves out spin–orbit coupling, which is strong on Rh, and can change or remove the moments, and with them the order and any gap."]}, "run_times": {"this_property": ["HSE06 single point with band energies (4 atoms, 432 k-points, bands at 8 k-points, spin-polarised): 5.7 min on 16 vCPUs (AMD EPYC).", "HSE06 single point (4 atoms, 432 k-points, spin-polarised): 3.6 min on 16 vCPUs (AMD EPYC).", "Together these used 2.5 vCPU-hours."]}}